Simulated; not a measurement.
{"title": "The residual resistivity of RuAl (CsCl type) with vacancies on sites of Al, 6.1 for each 100 of all its sites, which is 12% of its Al sites", "composition, at.%": {"Ru": 53.3, "Al": 46.7}, "the perfect crystal": "RuAl (CsCl type), Pm-3m (221)", "series": ["The residual resistivity of RuAl (CsCl type) with vacancies on sites of Al", "The residual resistivity of RuAl (CsCl type) with defects, about 6 for each 100 of all the crystal's sites", "The residual resistivity of aluminides with vacancies on sites of Al, about 6 for each 100 of all the crystal's sites"], "method": "The Kubo–Greenwood formula, summed by our own script on the levels and velocities of plane-wave PAW DFT in VASP 6.6.1, in PBEsol, r²SCAN and LDA, all on structures that PBEsol relaxed at 400 eV on 2×2×2 k-points. Each method has one self-consistent run on each cell, on 8 other inequivalent k-points, at 400 eV, with a Gaussian smearing of 0.1 eV and the PBE PAW datasets Al and Ru. The moments are collinear and began parallel, but were free to turn over, and no other magnetic order was tried. Each spin's resistivity is fitted alone, and the two are combined in parallel, as if no spin flipped. PBEsol comes first, since r²SCAN tends to overestimate metals' moments. Since weak moments are easily lost, each run's charge first settled without spin, and moments of 1.2 μB on each Ru then had 20 steps of plain mixing, before Pulay's. The atoms' relaxation had no spin. The perfect crystal was run without spin. A periodic cell conducts perfectly by itself, so each one's conductivity, as a mean over directions, was summed with an added scattering rate η of 0.1 to 0.5 eV (a Lorentzian's half width), and fitted to 1/(ρ + aη) + cη. The result is the cells' mean ρ, and the extrapolation is our own. The atoms are at rest, so it leaves out phonons, as well as grain boundaries, surfaces, spin–orbit coupling and localisation beyond the cell.", "structures found by": "Three supercells of different shapes each had 106 Ru and 106 Al sites. In each, 13 random Al atoms were taken out. Each cell was shaken and relaxed on the learned potential PET-MAD, and PBEsol then relaxed its atoms and its cell. The disorder is frozen in, and wasn't annealed. We didn't calculate whether the crystal would hold so much, or would hold it in this form, so a real film may instead have other defects, clusters or a second phase.", "our tests": "We compared about 680 of our results with about 3 defects for each 100 sites, in PBEsol, with the dilute limit by another method and program, which they needn't match exactly. In hosts with ample carriers, about 530 defects with no spin gave a median of 0.99 times that limit, with four fifths between 0.78 and 1.22 times, and all between 0.3 and 2.5. Another 70 weak scatterers, whose limit is under 5 µΩ·cm, gave 0.8 to 2.3 times, and 34 that were run with spin 0.2 to 1.9. In semimetals and other hosts with few carriers, 46 gave 0.1 to 3.3 times. That leaves out the cases that we call unresolved and ten whose guests lay in another place, and no larger amount was compared. The functionals share these errors, so their spread is no bound on them.", "lab check": "This method narrowly passed its lab check on crystals. r²SCAN (or PBEsol, for three with moments) was off by a factor of 1.32 on average, where our limit for passing is 1.35, against the measured residual resistivities of 21 crystals with 2 to 26% of vacancies or solutes. It gave 0.6 to 1.3 times the measured value, but 3.5 times for one nitride whose perfect crystal is unstable. It put in the right order all ten pairs that differ only in amount, and whose measured values differ by over 20%. None had interstitials or exchanged atoms, and none was of NiAl, TiN, Ru, Mo, Rh or Ir.", "doubts": ["Its moments began parallel, and its electrons' spins never flip. Unaligned moments or spin–orbit coupling could raise the value. r²SCAN tends to overestimate metals' moments.", "Some of these results are doubtful; see the notes after them."], "results": {"PBEsol": {"the residual resistivity, in µΩ·cm": 39.0, "the same from each cell alone, µΩ·cm": [37.5, 38.1, 41.5], "the same from η of 0.2 to 0.6 eV, µΩ·cm": 39.9, "the same for each spin alone, along the starting moments and against them, as a mean over the cells with spin, µΩ·cm": [78, 78], "the same for the perfect crystal, which should give zero, µΩ·cm": 0.2, "states at the Fermi level, per eV and atom": 0.87, "the perfect crystal's states there": 0.81, "mean and largest size of an atom's moment, μB": [0.0, 0.0], "each cell's net moment and the sum of its atoms' moments' sizes, μB": [[0.0, 0.0], [0.0, 0.0], [0.0, 0.0]]}, "r²SCAN": {"the residual resistivity, in µΩ·cm": 43.1, "the same from each cell alone, µΩ·cm": [41.8, 42.4, 45.1], "the same from η of 0.2 to 0.6 eV, µΩ·cm": 44.0, "the same for each spin alone, along the starting moments and against them, as a mean over the cells with spin, µΩ·cm": [82, 92], "the same for the perfect crystal, which should give zero, µΩ·cm": 0.2, "states at the Fermi level, per eV and atom": 0.79, "the perfect crystal's states there": 0.78, "mean and largest size of an atom's moment, μB": [0.07, 0.9], "each cell's net moment and the sum of its atoms' moments' sizes, μB": [[14.3, 15.5], [13.3, 14.9], [10.5, 12.5]]}, "LDA": {"the residual resistivity, in µΩ·cm": 38.6, "the same from each cell alone, µΩ·cm": [37.1, 37.6, 41.1], "the same from η of 0.2 to 0.6 eV, µΩ·cm": 39.5, "the same for each spin alone, along the starting moments and against them, as a mean over the cells with spin, µΩ·cm": [77, 77], "the same for the perfect crystal, which should give zero, µΩ·cm": 0.2, "states at the Fermi level, per eV and atom": 0.87, "the perfect crystal's states there": 0.81, "mean and largest size of an atom's moment, μB": [0.0, 0.0], "each cell's net moment and the sum of its atoms' moments' sizes, μB": [[0.0, 0.0], [0.0, 0.0], [0.0, 0.0]]}}, "the methods' range, as % of their mean": 11, "the resistivity over the number of defects for each 100 of all the sites, µΩ·cm": {"PBEsol": 6.4, "r²SCAN": 7.0, "LDA": 6.3}, "the relaxed cells, in PBEsol": {"density, g/cm³": 8.08, "the perfect crystal's density, g/cm³": 8.06, "swelling over the perfect crystal with as many sites, % by volume (unsure by 0.5 points or more)": -2.9, "the largest principal strain of any cell against the perfect crystal, at equal volumes, % (unsure by up to 2 points)": 0.5, "rms move of the atoms from their sites, Å": 0.14, "shortest and typical distance from an atom of the first element to the nearest of the second, Å": {"Al–Al": [2.67, 2.87], "Al–Ru": [2.43, 2.53], "Ru–Ru": [2.27, 2.82]}}, "the first cell": {"vectors, Å": [[-0.031, -11.75, 5.936], [2.933, -5.844, -11.824], [14.764, 2.97, 2.957]], "atoms, Å": [["Al", 4.5, -10.29, -7.46], ["Al", 4.48, -16.01, -4.44], ["Al", 4.32, -13.25, -4.35], ["Al", 4.38, -13.19, -1.4], ["Al", 4.41, -10.28, -4.43], ["Al", 4.48, -10.31, -1.48], ["Al", 4.45, -10.21, 1.64], ["Al", 4.39, -10.23, 4.41], ["Al", 4.45, -7.33, -7.39], ["Al", 4.42, -7.32, -4.43], ["Al", 4.45, -7.34, -1.52], ["Al", 4.35, -7.35, 4.34], ["Al", 4.45, -4.36, -7.37], ["Al", 4.34, -4.42, -4.43], ["Al", 4.46, -4.31, -1.55], ["Al", 7.34, -10.31, -7.36], ["Al", 4.32, -13.15, 1.51], ["Al", 4.43, -1.45, -1.52], ["Al", 4.49, -1.4, 1.51], ["Al", 7.28, -16.12, -4.41], ["Al", 7.36, -13.15, -1.48], ["Al", 7.38, -10.35, -4.51], ["Al", 7.26, -10.28, -1.41], ["Al", 7.4, -10.24, 1.59], ["Al", 7.18, -10.19, 4.48], ["Al", 7.35, -7.31, -7.42], ["Al", 7.38, -7.38, -4.44], ["Al", 7.33, -7.32, -1.44], ["Al", 7.53, -7.45, 1.44], ["Al", 10.35, -13.17, -4.39], ["Al", 7.33, -4.42, -7.47], ["Al", 7.35, -4.39, -1.4], ["Al", 7.47, -4.34, 1.46], ["Al", 7.28, -4.48, 4.39], ["Al", 7.25, -1.49, -1.38], ["Al", 7.41, -1.43, 1.46], ["Al", 10.25, -7.3, -7.38], ["Al", 7.38, -10.25, 7.35], ["Al", 10.19, -13.24, -1.38], ["Al", 10.3, -10.26, -4.5], ["Al", 10.24, -10.26, 1.55], ["Al", 10.3, -7.32, -4.42], ["Al", 10.28, -7.26, -1.53], ["Al", 10.31, -7.35, 1.49], ["Al", 10.39, -7.28, 4.46], ["Al", 13.2, -13.15, -4.39], ["Al", 10.22, -4.29, -7.36], ["Al", 10.35, -4.35, -4.39], ["Al", 10.23, -4.35, -1.55], ["Al", 10.28, -4.4, 1.52], ["Al", 10.32, -4.41, 4.43], ["Al", 10.39, -1.38, -4.46], ["Al", 10.31, -1.45, 1.53], ["Al", 13.26, -7.29, -7.39], ["Al", 10.31, 1.58, 1.53], ["Al", 13.19, -13.15, -1.44], ["Al", 13.25, -10.29, -4.4], ["Al", 13.34, -10.24, -1.46], ["Al", 13.27, -10.26, 1.51], ["Al", 13.36, -10.17, 4.48], ["Al", 13.21, -7.33, -4.42], ["Al", 13.26, -7.31, -1.46], ["Al", 13.18, -7.35, 1.46], ["Al", 13.27, -7.3, 4.5], ["Al", 13.3, -7.36, 7.38], ["Al", 13.27, -4.33, -7.38], ["Al", 13.24, -4.31, -4.41], ["Al", 13.27, -4.35, -1.47], ["Al", 13.25, -4.39, 1.46], ["Al", 13.3, -4.41, 4.46], ["Al", 16.21, -10.26, -4.44], ["Al", 13.18, -1.34, -4.4], ["Al", 13.33, -1.44, -1.44], ["Al", 13.23, -1.38, 1.42], ["Al", 13.29, -1.44, 4.48], ["Al", 13.3, 1.54, 1.46], ["Al", 16.12, -4.41, -7.35], ["Al", 16.22, -10.21, -1.45], ["Al", 16.22, -10.22, 1.52], ["Al", 1.45, -13.19, 1.48], ["Al", 16.25, -7.28, -4.45], ["Al", 16.26, -7.32, -1.5], ["Al", 1.51, -10.21, -1.47], ["Al", 1.51, -10.28, 4.59], ["Al", 16.22, -4.33, -4.45], ["Al", 16.23, -4.37, -1.48], ["Al", 1.52, -7.35, -1.41], ["Al", 1.39, -7.28, 1.35], ["Al", 16.27, -1.46, -4.42], ["Al", 1.47, -4.4, -4.43], ["Al", 1.51, -4.37, -1.42], ["Al", 1.34, -4.42, 1.47], ["Al", 1.46, -1.45, -1.39], ["Ru", 0.06, -5.95, 3.02], ["Ru", 2.89, -5.8, -11.58], ["Ru", 2.88, -14.67, -5.91], ["Ru", 2.84, -14.75, -2.96], ["Ru", 3.03, -11.81, -6.0], ["Ru", 2.94, -11.74, -2.92], ["Ru", 2.9, -11.6, 0.08], ["Ru", 2.86, -11.67, 2.98], ["Ru", 2.99, -8.73, -8.88], ["Ru", 2.96, -8.81, -5.93], ["Ru", 2.96, -8.8, -2.94], ["Ru", 3.04, -8.79, 0.17], ["Ru", 2.72, -8.68, 2.89], ["Ru", 3.0, -5.86, -9.1], ["Ru", 2.95, -5.88, -5.93], ["Ru", 2.94, -5.86, -2.9], ["Ru", 3.18, -5.78, 0.18], ["Ru", 3.19, -5.88, 2.6], ["Ru", 2.96, -2.91, -5.91], ["Ru", 2.94, -2.89, -2.94], ["Ru", 2.97, -2.94, 0.19], ["Ru", 2.96, -0.05, 0.04], ["Ru", 5.91, -14.49, -5.89], ["Ru", 5.88, -14.62, -2.9], ["Ru", 5.81, -11.89, -5.9], ["Ru", 5.95, -11.82, -3.04], ["Ru", 5.91, -11.77, 0.11], ["Ru", 5.95, -11.79, 2.94], ["Ru", 5.92, -8.85, -9.06], ["Ru", 5.89, -8.81, -5.93], ["Ru", 5.92, -8.81, -2.97], ["Ru", 5.84, -8.76, 0.08], ["Ru", 5.96, -8.61, 2.97], ["Ru", 5.76, -8.66, 6.03], ["Ru", 5.79, -5.9, -8.92], ["Ru", 5.93, -5.81, -5.87], ["Ru", 5.95, -5.79, -3.0], ["Ru", 5.72, -5.87, 0.24], ["Ru", 5.65, -5.93, 2.6], ["Ru", 6.09, -2.93, -5.7], ["Ru", 6.12, -2.94, -3.23], ["Ru", 5.84, -2.98, 0.06], ["Ru", 5.84, -3.01, 2.91], ["Ru", 5.88, 0.04, 0.0], ["Ru", 8.73, -14.58, -3.02], ["Ru", 8.85, -11.91, -5.96], ["Ru", 8.92, -11.6, -2.84], ["Ru", 8.72, -11.78, 0.13], ["Ru", 9.01, -11.86, 3.29], ["Ru", 8.82, -8.8, -5.93], ["Ru", 8.85, -8.88, -2.89], ["Ru", 8.92, -8.92, -0.11], ["Ru", 8.88, -8.83, 3.2], ["Ru", 8.84, -8.8, 5.79], ["Ru", 8.86, -5.81, -8.88], ["Ru", 8.77, -5.77, -5.85], ["Ru", 8.74, -5.79, -3.03], ["Ru", 8.83, -5.86, -0.01], ["Ru", 8.77, -5.96, 3.02], ["Ru", 8.55, -2.91, -5.63], ["Ru", 8.58, -2.73, -3.2], ["Ru", 8.9, -2.84, -0.06], ["Ru", 8.82, -2.93, 2.99], ["Ru", 9.08, 0.06, -0.27], ["Ru", 11.72, -14.62, -2.91], ["Ru", 11.74, -11.75, -5.94], ["Ru", 11.68, -11.63, -2.83], ["Ru", 11.67, -11.59, -0.07], ["Ru", 11.55, -11.65, 3.29], ["Ru", 11.77, -8.79, -5.93], ["Ru", 11.74, -8.84, -2.9], ["Ru", 11.72, -8.85, -0.04], ["Ru", 11.76, -8.86, 3.01], ["Ru", 11.75, -8.84, 5.92], ["Ru", 11.76, -5.8, -8.85], ["Ru", 11.76, -5.82, -5.92], ["Ru", 11.78, -5.82, -2.95], ["Ru", 11.76, -5.82, -0.01], ["Ru", 11.81, -5.86, 2.96], ["Ru", 11.8, -5.87, 5.96], ["Ru", 11.76, -2.87, -5.89], ["Ru", 11.72, -2.8, -2.87], ["Ru", 11.72, -2.87, -0.05], ["Ru", 11.82, -2.91, 2.96], ["Ru", 11.59, 0.1, -0.21], ["Ru", 11.79, 0.04, 2.93], ["Ru", 14.77, -14.56, -2.89], ["Ru", 14.81, -11.79, -2.88], ["Ru", 14.77, -11.77, 0.01], ["Ru", 14.71, -11.7, 2.98], ["Ru", 14.73, -8.77, -5.9], ["Ru", 14.75, -8.77, -2.96], ["Ru", 14.75, -8.76, 0.04], ["Ru", 14.78, -8.68, 2.98], ["Ru", 14.83, -8.7, 5.93], ["Ru", 14.71, -5.83, -5.87], ["Ru", 14.73, -5.84, -2.96], ["Ru", 14.75, -5.84, 0.02], ["Ru", 14.75, -5.92, 2.98], ["Ru", 14.97, -5.85, 5.97], ["Ru", 14.75, -2.8, -5.92], ["Ru", 14.73, -2.88, -2.97], ["Ru", 14.77, -2.9, 0.05], ["Ru", 14.71, -2.88, 2.91], ["Ru", 14.77, 0.07, 0.02], ["Ru", 14.75, 0.09, 2.98]]}, "notes_on_the_results": {"doubts": ["These vacancies began as plain ones. In our other runs a lone one on some or all of those sites is only metastable, as it's lower once an atom of the other element has moved into it. We didn't calculate that form's resistivity."]}, "run_times": ["relaxations with the learned potential PET-MAD, and not DFT, 4 runs (199 to 212 atoms): 30 to 47 s each on 4 vCPUs (AMD EPYC).", "PBEsol relaxation, in VASP, 4 runs (199 to 212 atoms): 563 to 4,097 s each on 32 vCPUs (AMD EPYC).", "r²SCAN single point with optical matrix elements, in VASP, 6 runs (199 to 212 atoms): 1,900 to 14,272 s each on 32 vCPUs (AMD EPYC).", "PBEsol single point with optical matrix elements, in VASP, 6 runs (199 to 212 atoms): 965 to 5,561 s each on 32 vCPUs (AMD EPYC, Intel Xeon).", "LDA single point with optical matrix elements, in VASP, 6 runs (199 to 212 atoms): 1,950 to 4,913 s each on 32 vCPUs (AMD EPYC, Intel Xeon)."]}